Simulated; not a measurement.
{"formula": "Ag3ZnGa3", "space_group": "P6_3/m", "property": "orbital make-up of the electronic states", "method": {"name": "r²SCAN, with Löwdin's projections of the states", "program": "our DFT code", "known_error": "In our tests on 61 crystals, our DFT code and VASP agreed within 0.05 eV on a centre and 1 point on a share nine times in ten, but another choice of orbitals often changes a share by 10 to 60% of itself, and typically moves a centre by 0.1 eV, or by 0.3 for an early metal's d and 0.7 for a metal's p."}, "notes": ["Our DFT code projects the states on free atoms' orbitals, made orthogonal by Löwdin's method, and our own script averages over energy, so counts and shares are approximate.", "A shell's centre is the mean energy of the middle 80% of its filled states, over all its element's atoms, and its marks are the means around their 10% and 90% points. Its count includes its share of the bonds, so a formally empty shell has one too.", "In our tests against measurement (in arXiv:1505.05245 and arXiv:2007.11150), r²SCAN put the d states of Zn and Cd 1.6 to 3.2 eV too high.", "Energies are from the Fermi level, and states are counted down to −12 eV, or −17 for Zn 3d, Ga 4s and Ga 4p. A shell may have gaps between its marks, so its centre is a mean and needn't be a level. Weight in a distant band can pull a mark far out, and the centre too.", "Densities of states are of both spins, and are converged to about 5%, except beside narrow peaks and in dips. Those at the Fermi level are averaged over about 0.1 eV, so beside a steep edge they take in its tail.", "The rest of the states lies in shells that aren't named, such as most elements' outer s, or in no orbital, as between the atoms. Most metals' empty p shells aren't projected on, so their neighbours' counts and shares take in part of that weight."], "values": {"filled_shells": {"Ag 4d": {"electrons_per_atom": 9.8, "centre_eV": -5.44, "lower_mark_eV": -6.6, "upper_mark_eV": -4.2}, "Zn 3d": {"electrons_per_atom": 10.0, "centre_eV": -7.93, "lower_mark_eV": -8.1, "upper_mark_eV": -7.3}, "Ga 4s": {"electrons_per_atom": 1.3, "centre_eV": -6.07, "lower_mark_eV": -10.2, "upper_mark_eV": -1.1}, "Ga 4p": {"electrons_per_atom": 2.3, "centre_eV": -4.31, "lower_mark_eV": -8.7, "upper_mark_eV": -0.9}}, "states_at_the_fermi_level_per_eV_per_atom": 0.27, "mean_states_per_eV_per_atom_in_ranges_from_the_fermi_level": {"−1.5 to 0 eV": 0.27, "−0.3 to 0 eV": 0.28, "0 to 0.3 eV": 0.32, "0 to 1.5 eV": 0.33}, "shares_at_the_fermi_level_percent": {"Ga 4p": 44, "Ga 4s": 20, "Ag 4d": 8, "the rest": 28}, "states_at_the_fermi_level_per_eV_per_atom_of_its_element": {"Ag 4d": 0.052, "Zn 3d": 0.006, "Ga 4s": 0.12, "Ga 4p": 0.28}}, "structure": {"cell": {"a": 7.433, "c": 4.892}, "sites": [["Ag", "6h", 0.4746, 0.0923, 0.25], ["Zn", "2c", "1/3", "2/3", 0.25], ["Ga", "6h", 0.0511, 0.8108, 0.25]], "relaxed_in": "r²SCAN", "starting_structure": "a calculated one from the Alexandria database"}, "ground_state": {"method": "r²SCAN", "program": "our DFT code", "energy_above_hull_meV_per_atom": 96, "magnetic_order": "none"}, "notes_on_the_results": {"notes": ["Within 1.5 eV of the Fermi level the density of states, per eV and atom and averaged over about 0.1 eV, is highest (0.37) at +0.75 eV. Within 1.5 eV of the Fermi level it is lowest (0.22) at −0.95 eV."]}, "run_times": {"this_property": ["Our DFT code, r²SCAN single point with density of states (14 atoms, 252 k-points, 1,400-point k-mesh for the density of states): 20 s on 16 vCPUs (AMD EPYC)."]}}